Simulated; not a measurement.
{"formula": "Ba2SnS4", "space_group": "P2_1/m", "property": "electric field gradients and quadrupole couplings", "method": {"name": "r²SCAN+rVV10", "program": "dft", "known_error": "In our tests on 74 crystals, 83 quadrupole couplings of various elements lay typically 10% from the measured ones, and within 25% four times in five, though small ones can be far off."}, "notes": ["The gradients are for atoms at rest. Vzz is the tensor's principal value of largest size. A coupling is the size of eQVzz/h, for the isotope's tabulated quadrupole moment Q (Stone, IAEA, INDC(NDS)-0833, 2021). A site's number counts its element's sites in the structure's order.", "Spin–orbit coupling is left out, which can move the gradients at and beside Sn. In our tests it moved some heavy elements' by next to nothing, and Bi's in Bi₂Se₃ by over half.", "The remaining notes are on the crystal's structure and ground state.", "The gap in r²SCAN+rVV10 is typically 20 to 30% too narrow, by our tests."], "caution": "The crystal's structure or ground state is in some doubt; see the notes after the results.", "values": {"sites": {"Ba1": {"Vzz_1e21_V_per_m2": -8.58, "asymmetry": 0.21, "isotope": "137Ba", "quadrupole_coupling_size_MHz": 49.0, "highest_NQR_line_MHz": 24.7}, "Ba2": {"Vzz_1e21_V_per_m2": -3.92, "asymmetry": 0.26, "isotope": "137Ba", "quadrupole_coupling_size_MHz": 22.4, "highest_NQR_line_MHz": 11.3}, "Sn": {"Vzz_1e21_V_per_m2": -1.98, "asymmetry": 0.54}, "S1": {"Vzz_1e21_V_per_m2": 13.5, "asymmetry": 0.24, "Vzz_axis": "towards a neighbouring Sn", "isotope": "33S", "quadrupole_coupling_size_MHz": 22.6, "highest_NQR_line_MHz": 11.4}, "S2": {"Vzz_1e21_V_per_m2": 13.3, "asymmetry": 0.0, "Vzz_axis": "towards a neighbouring Sn", "isotope": "33S", "quadrupole_coupling_size_MHz": 22.3, "highest_NQR_line_MHz": 11.2}, "S3": {"Vzz_1e21_V_per_m2": 12.3, "asymmetry": 0.09, "Vzz_axis": "towards a neighbouring Sn", "isotope": "33S", "quadrupole_coupling_size_MHz": 20.6, "highest_NQR_line_MHz": 10.3}}}, "structure": {"cell": {"a": 7.099, "b": 6.939, "c": 8.787, "beta": 108.69}, "sites": [["Ba", "2e", 0.2174, 0.25, 0.0524], ["Ba", "2e", 0.2713, 0.25, 0.5684], ["Sn", "2e", 0.7742, 0.25, 0.2026], ["S", "2e", 0.5764, 0.25, 0.3761], ["S", "2e", 0.5958, 0.25, 0.9215], ["S", "4f", -0.0031, 0.0119, 0.7351]], "relaxed_in": "r²SCAN+rVV10", "starting_structure": "a calculated one from the Alexandria database"}, "ground_state": {"method": "r²SCAN+rVV10", "program": "dft", "energy_above_hull_meV_per_atom": 8, "magnetic_order": "none"}, "notes_on_the_results": {"notes": ["By Löwdin's projections, S1's p orbital along the axis of Vzz holds 1.35 electrons, and the two across it 1.71 each on average; S2's p orbital along the axis of Vzz holds 1.35 electrons, and the two across it 1.71 each on average; S3's p orbital along the axis of Vzz holds 1.36 electrons, and the two across it 1.67 each on average. These counts move charge from anions to cations, so they compare only between sites with like neighbours, and to about 0.03 electron. In our tests such counts followed large changes of a gradient, but not always those of about 10%.", "The remaining notes are on the crystal's structure and ground state.", "The crystal lies 8 meV per atom above another structure of this formula, one from the Materials Project in space group P2_1/c."]}, "run_times": {"this_property": ["r²SCAN+rVV10 single point with electric field gradients (14 atoms, 96 k-points): 10 s on 16 vCPUs (AMD EPYC).", "r²SCAN+rVV10 single point (14 atoms, 96 k-points): 13 s on 16 vCPUs (AMD EPYC).", "Together these used 6.1 vCPU-minutes."]}}